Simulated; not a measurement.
{"formula": "K3La2ErSe6", "space_group": "C2/m", "property": "refractive index and optical absorption", "method": {"name": "r²SCAN+rVV10 by independent particles, moved to HSE06's gap, without excitons, local fields, phonons or spin–orbit coupling", "program": "our DFT code", "known_error": "We have no test with 4f electrons held in the core, and in our tests on 54 other crystals with direct gaps over 1.2 eV, it missed the refractive index measured below the gap by 3% on average."}, "notes": ["The 4f electrons of Er are held in the core, so every transition from or to them is missing, and the real crystal can absorb light below these onsets. r²SCAN+rVV10 misplaces the f levels of La, so the transitions from or to them are unreliable.", "The onsets share the error of HSE06's gap. In our tests on six semiconductors with 4f electrons in the core, HSE06's gap was narrower than the measured one, mostly an edge of absorption, by 0.35 eV on average and by up to 0.6.", "Coordinates of k are in the reciprocal axes of the conventional cell.", "The remaining notes are on the crystal's structure and ground state.", "Er is calculated as trivalent, with its 4f electrons held in the core, so their moment and levels are left out. Its PAW file is pslibrary's, regenerated with an added f projector that was set by agreement with VASP.", "The gap in r²SCAN+rVV10 is usually too narrow, but the 4f levels that are left out, above all Pr's and Tb's, can really lie inside a wide gap, and make the real one narrower still."], "values": {"refractive_index_at_long_wavelengths": 2.25, "electronic_permittivity": 5.08, "refractive_index_at_589_nm": 2.4, "refractive_index_at_589_nm_by_polarisation": {"perpendicular to the ab plane": 2.28, "along b": 2.45, "along a": 2.45}, "birefringence_at_long_wavelengths": 0.128, "birefringence_at_589_nm": 0.172, "abbe_number": 11, "onset_of_direct_absorption_at_1_per_μm_eV": 3.38, "onset_above_band_gap_eV": 0.47, "onset_of_direct_absorption_at_10_per_μm_eV": 3.52, "direct_absorption_at_589_nm_per_μm": 0, "efficiency_of_an_ideal_solar_cell_0.5_μm_thick_by_direct_absorption_percent": 1.6}, "structure": {"cell": {"a": 7.485, "b": 12.966, "c": 7.949, "beta": 108.33}, "sites": [["K", "2a", 0, 0, 0], ["K", "4g", 0, 0.3312, 0], ["La", "4h", 0, 0.1663, 0.5], ["Er", "2d", 0, 0.5, 0.5], ["Se", "4i", 0.252, 0, 0.7123], ["Se", "8j", 0.2302, 0.3404, 0.712]], "relaxed_in": "r²SCAN+rVV10", "starting_structure": "a calculated one from the Alexandria database"}, "ground_state": {"method": "r²SCAN+rVV10", "program": "our DFT code", "energy_above_hull_meV_per_atom": 9, "magnetic_order_without_4f_moments": "none"}, "notes_on_the_results": {"notes": ["Every transition is moved up by 0.47 eV, which makes the least direct gap 3.23 eV, as in HSE06. The band gap in HSE06 is 2.91 eV, and without phonons nothing is absorbed between the two.", "The transition across r²SCAN+rVV10's least direct gap, at the zone-boundary point k = (0.5, 0.5, −0.5), is forbidden or nearly so: its Kane energy 2|p|²/m is under 0.01 eV. The first transition at that point whose mean Kane energy is 1 eV or more lies 0.17 eV higher.", "Some polarisation reaches 1 per μm at 3.37 eV, and at 3.46 eV all of them do, a spread of 0.09 eV. The first polarisation lies at 14° from a and the last nearly perpendicular to the ab plane, 72° apart.", "Up to 10 eV, the mean ε₂, smoothed by 0.1 eV, has peaks of 6.4 at 4.0 eV, 5.6 at 4.5 eV and 7.6 at 7.5 eV.", "Sunlight (AM1.5G) offers 2.4 mA/cm² above the band gap of 2.91 eV, of which a film 500 nm thick on a mirror, with no reflection at its front, absorbs 0.7 by direct transitions. With only the radiative loss of a perfect absorber with that gap, a film's efficiency would be 1.6%. With so indirect a gap a real film also absorbs with a phonon's help, as silicon does, and could be far more efficient."]}, "run_times": {"this_property": ["Our DFT code, HSE06 single point with band energies (12 atoms, 3×3×3 k-mesh, bands at 5 k-points): 3.7 min on 16 vCPUs (Intel Xeon).", "Our DFT code, r²SCAN+rVV10 single point with independent-particle optics (12 atoms, 48 k-points, 172 bands, k·p interpolation between the k-points): 2.8 min on 4 vCPUs (Intel Xeon).", "Our DFT code, r²SCAN+rVV10 single point with independent-particle optics (12 atoms, 48 k-points, 1 k-point for the optics, 56 empty bands): 65 s on 4 vCPUs (Intel Xeon).", "Together these used 75 vCPU-minutes."]}}